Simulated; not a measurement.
{"formula": "Cs6HgCl8", "space_group": "R-3", "property": "relaxed structure and formation energy", "method": {"name": "r²SCAN+rVV10", "program": "dft"}, "notes": ["A learned potential took the relaxation's first steps, and DFT finished it. No distortion of lower symmetry was looked for, except any that an order of spins or orbitals brings, so the crystal may be unstable against one.", "The values with spin–orbit coupling rest on a further run, with no atom moved. All the others leave it out.", "The hull is built from a list of measured and predicted phases of these elements, in the same method. Most of those were relaxed by a learned potential and then loosely by DFT, which in a few left the potential's cell as it was.", "A label such as Cl1 counts that element's sites, in the structure's order.", "The formation energy is relative to bcc Cs, solid Hg and Cl₂ molecules.", "Our list of phases has no other structure of this formula, so none was compared.", "The gap of a halide in r²SCAN+rVV10 is typically 25 to 35% too narrow, by our tests."], "values": {"formation_energy_eV_per_atom": -2.022, "energy_above_hull_meV_per_atom": 41, "cohesive_energy_eV_per_atom": 3.08, "band_gap_eV": 3.55, "gap_is_direct": false, "least_direct_gap_eV": 3.6, "density_g_per_cm3": 3.9, "volume_Å3_per_atom": 36.34, "magnetic_order": "none", "formation_energy_with_spin_orbit_eV_per_atom": -2.02, "band_gap_with_spin_orbit_eV": 3.52, "least_direct_gap_with_spin_orbit_eV": 3.56, "dimensions_of_bonding": 3, "is_polar": false, "nearest_neighbours_Å": {"Hg–Cl": 2.72, "Cs–Cl": 3.39}, "neighbours": {"Cs": "7 Cl at 3.39 to 3.64 Å", "Hg": "6 Cl at 2.72 Å [HgCl₆ octahedron]", "Cl1": "6 Cs (3 at 3.42 and 3 at 3.44 Å)", "Cl2": "1 Hg at 2.72 Å and 5 Cs at 3.39 to 3.64 Å"}, "shortest_distances_of_other_pairs_Å": {"Cs–Cs": 3.85}, "lowest_mixture_of_other_formulas": [{"formula": "CsCl", "space_group": "Pm-3m", "share_of_atoms": 0.533, "formation_energy_eV_per_atom": -2.341, "structure_is_from": "the Materials Project"}, {"formula": "Cs2HgCl4", "space_group": "I4/mmm", "share_of_atoms": 0.467, "formation_energy_eV_per_atom": -1.745, "structure_is_by_analogy": true}], "energy_above_that_mixture_meV_per_atom": 41}, "structure": {"cell": {"a": 9.794, "c": 19.684}, "sites": [["Cs", "18f", 0.02, 0.4099, 0.9162], ["Hg", "3a", 0, 0, 0], ["Cl", "6c", 0, 0, 0.3473], ["Cl", "18f", 0.009, 0.2339, 0.0777]], "relaxed_in": "r²SCAN+rVV10", "before_relaxation": {"source": "a calculated one from the Alexandria database", "space_group": "R-3", "cell": {"a": 10.121, "c": 20.091}, "sites": [["Cs", "18f", 0.0217, 0.4029, 0.9182], ["Hg", "3a", 0, 0, 0], ["Cl", "6c", 0, 0, 0.3451], ["Cl", "18f", 0.0113, 0.2303, 0.0784]]}}, "notes_on_the_results": {"notes": ["The relaxed crystal is itself among the listed phases, one from Alexandria.", "No moments survive from a start with parallel spins.", "The band gap is indirect, from the zone-boundary point k = (0, 0, 1.5) to Γ. The least direct gap lies at Γ. Here k is in the reciprocal axes of the conventional cell."], "on_the_method": {"known_error": "On compounds with a large volume per atom in our tests, it missed measured formation enthalpies by 0.06 eV per atom and volumes by 1.7% on average. Its competing phases and elements may have used any of our builds. Put on one zero, their energies agreed within 0.13 meV per atom in nine of ten, but about one magnetic run in fifty ended in another state."}}, "run_times": {"relaxation_and_ground_state": ["The learned potential PET-MAD, first guess at the structure, which DFT may not use (15 atoms): 14 s on 4 vCPUs (AMD EPYC).", "r²SCAN+rVV10 single point (15 atoms, 3×3×3 k-mesh, spin-polarised): 8 s on 16 vCPUs (Intel Xeon).", "r²SCAN+rVV10 single point (15 atoms, 16 k-points): 10 s on 4 vCPUs (Intel Xeon).", "r²SCAN+rVV10 relaxation, 2 runs (15 atoms): 8 s (3×3×3 k-mesh, 5 steps) and 9 s (80 k-points, 2 steps) on 16 vCPUs (Intel Xeon).", "r²SCAN+rVV10 single point with band energies, 2 runs (15 atoms, 3×3×3 k-mesh): 11 s (bands at 29 k-points) and 13 s (bands at 44 k-points) on 16 vCPUs (Intel Xeon).", "r²SCAN+rVV10+SOC single point with band energies (15 atoms, 16 k-points, bands at 9 k-points): 15 s on 16 vCPUs (Intel Xeon).", "Together these used 19 vCPU-minutes."]}}